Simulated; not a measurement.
{"formula": "MgCo4Ga5", "space_group": "P4/mmm", "property": "magnetic ground state among collinear orders", "method": {"name": "r²SCAN", "program": "dft", "known_error": "On metals of V to Ni other than oxides and halides in our tests, it told rightly whether a magnet has a net moment or is an antiferromagnet in 82 of 96, made strong magnets' net moments 14% too large on average, and gave moments to 13 of 22 that have no magnetic order. Its competing phases and elements may have used any of our builds. Put on one zero, their energies agreed within 0.13 meV per atom in nine of ten, but about one magnetic run in fifty ended in another state."}, "notes": ["The moments are spins alone, and a site's is that within a sphere whose radius is about 0.4 of its atom's shortest bond.", "A label such as Co1 counts that element's sites, in the structure's order.", "r²SCAN puts the magnetic metals Cr, Fe and Co too low in energy beside many of their compounds, so one that has been made can seem unstable, most of all where that element is among its competing phases.", "Plain r²SCAN's moments in the antiferromagnetic metals that we tested were about right where the measured ones are large, but 1 to 2 μB too high where those are about 2 μB or less. Plain r²SCAN also gives moments, small or large, to many metals that have no magnetic order."], "caution": "Some of these results are doubtful; see the notes after them.", "values": {"magnetic_order": "antiferromagnetic", "kind_of_order_is_decided_in_this_method": false, "net_moment_μB_per_formula_unit": 0.0, "site_moments_μB": {"Co1": [0.93, -0.93], "Co2": [0.67, -0.67]}, "list_of_orders": [{"order": "the ground state's order (spins opposed in all of the Co2–Co2 pairs at 2.81 Å, all of the Co1–Co2 pairs at 2.83 Å, none of the Co1–Co1 pairs at 2.88 Å and none at 7.16 Å)", "energy_meV_per_magnetic_atom": -12.0}, {"order": "spins opposed in all of the Co2–Co2 pairs at 2.81 Å, half of the Co1–Co2 pairs at 2.83 Å, none of the Co1–Co1 pairs at 2.88 Å and none at 7.16 Å", "energy_meV_per_magnetic_atom": -8.8}, {"order": "spins opposed in all of the Co2–Co2 pairs at 2.81 Å, none of the Co1–Co2 pairs at 2.83 Å, none of the Co1–Co1 pairs at 2.88 Å and none at 7.16 Å", "energy_meV_per_magnetic_atom": -2.8}, {"order": "spins opposed in none of the Co2–Co2 pairs at 2.81 Å, all of the Co1–Co2 pairs at 2.83 Å, none of the Co1–Co1 pairs at 2.88 Å and none at 7.16 Å", "energy_meV_per_magnetic_atom": 0}]}, "structure": {"cell": {"a": 2.876, "c": 15.613}, "sites": [["Mg", "1a", 0, 0, 0], ["Co", "2g", 0, 0, 0.2292], ["Co", "2g", 0, 0, 0.4102], ["Ga", "1d", 0.5, 0.5, 0.5], ["Ga", "2h", 0.5, 0.5, 0.1371], ["Ga", "2h", 0.5, 0.5, 0.319]], "relaxed_in": "r²SCAN", "starting_structure": "a calculated one from the Alexandria database"}, "ground_state": {"method": "r²SCAN", "program": "dft", "energy_above_hull_meV_per_atom": 61}, "notes_on_the_results": {"notes": ["By their coarse meshes of k-points, the list's energies can be several meV off.", "The magnetic order is undecided, since the lowest states are too close to rank with confidence. One of them has a net moment of 1.8 μB per formula unit, and the values are for another. Spins are opposed in all of the Co2–Co2 pairs at 2.81 Å and in all of the Co1–Co2 pairs at 2.83 Å.", "This is the lowest state found from 27 collinear starts. The list's distances and energies, per Co, are from rougher runs with fewer k-points, on the structure relaxed from parallel spins. With the full k-points, and relaxed only where that promised a gain, this state lies 12.2 meV per Co below the state that parallel spins led to. Relaxing this order promised next to no gain, so its structure is the one to which the parallel start relaxed. Some spins of a parallel start turned over by themselves, so there is no relaxed parallel state to compare with. The list leaves out further states, from −1.4 up."]}}